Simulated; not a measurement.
{"formula": "Zn2MoO4(TeO3)", "space_group": "P2_1", "property": "doping limits", "method": {"name": "r²SCAN supercells of the charged native defects, at one k-point, corrected for their size, and set against HSE06's band edges", "program": "VASP 6.6.1, with our DFT code for the band edges and the permittivity, and pydefect 0.10.1 for the correction", "known_error": "Where two crystals' limits differed by 0.75 eV or more, the one with the lower value had reached the higher measured carrier density in 26 of 26 p-type pairs, mostly against three oxides, and 36 of 47 n-type ones, and in wide gaps the limits can be too hopeful by 0.7 eV or more."}, "notes": ["A limit is the Fermi level at which the first of these native defects costs nothing, and says nothing of whether a dopant dissolves or is shallow.", "The remaining notes are on the crystal's structure and ground state.", "In a wide-gap oxide of Ti, V, Nb, Ta, Mo or W, the gap in r²SCAN is typically 0 to 15% below the measured edge of absorption, by our tests."], "values": {"host_band_gap_eV": 4.8, "p_type_limit_above_valence_band_eV": null, "n_type_limit_below_conduction_band_eV": null, "growth_for_these_limits": "the best for each doping"}, "structure": {"cell": {"a": 5.163, "b": 8.43, "c": 7.267, "beta": 99.53}, "sites": [["Zn", "2a", 0.0233, 0, 0.2616], ["Zn", "2a", 0.4476, 0.176, 0.9859], ["Mo", "2a", 0.4227, 0.67, 0.4832], ["Te", "2a", 0.0141, 0.8886, 0.8574], ["O", "2a", 0.1882, 0.346, 0.954], ["O", "2a", 0.2057, 0.6972, 0.8689], ["O", "2a", 0.2212, 0.5204, 0.5522], ["O", "2a", 0.2454, 0.8484, 0.4473], ["O", "2a", 0.2522, 0.9891, 0.0487], ["O", "2a", 0.2872, 0.1935, 0.3453], ["O", "2a", 0.4966, 0.1096, 0.7337]], "relaxed_in": "r²SCAN", "starting_structure": "a measured one from the Crystallography Open Database"}, "ground_state": {"method": "r²SCAN", "program": "our DFT code", "energy_above_hull_meV_per_atom": 0, "magnetic_order": "none"}, "notes_on_the_results": {"notes": ["The limits are from vacancies of Zn, Mo, Te and O; the vacancies of whole MoO₄ and TeO₃ ions; interstitial Zn, Mo, Te and O; the antisites O on Zn, O on Te, O on Mo, Zn on O, Te on O, Te on Zn, Mo on O, Mo on Zn, Mo on Te, Zn on Te, Zn on Mo and Te on Mo. Of the sites of O, only three were calculated. Net charges are in brackets, with any spin. With its electrons paired, each is taken at its usual charges, or, if it has none, at growing charges of both signs, up to one that is too great for it, and beyond 4 only as far as its ions' full charges lead. Unpaired electrons are tried where one of those states has a level for them. A listed state needn't be the defect's stable one anywhere in the gap, and at a high charge may include carriers that the host traps beside it. No molecular ion was calculated as an interstitial. The supercell has 66 atoms, and its images lie 9.6 Å apart. There, at one mean-value k-point, away from Γ, VASP relaxed 199 defect structures with PBEsol, and then, with r²SCAN, each defect's best at each charge that it held. A relaxation stops, often at its first step in the second functional, once it is predicted to gain under 4 meV more in the first or 8 meV in the second, and that gain is counted. One that runs out of steps may have up to 50 meV left. The size correction (after Kumagai and Oba) uses a static permittivity of 9.0 to 11.9 by axis.", "Aligned by the mean electrostatic potential, HSE06's valence-band top lies 0.64 eV below r²SCAN's, and its conduction-band bottom 0.35 eV above r²SCAN's, whose gap is 3.81 eV with the supercell's settings. These values leave out spin–orbit coupling, which hardly changes the ground state's gap. HSE06 can make a gap this wide too narrow, and both limits too hopeful. In our tests the limits were up to 0.7 eV too hopeful in main-group oxides and nitrides, and the gaps fell shortest in salts, while those of titanates and a tantalate were about right. The chemical potentials are bounded by the crystal's competing phases, calculated in our DFT code with r²SCAN at 0 K, and by O₂ at 1000 K and 1 bar, with free energies from CODATA and the NIST-JANAF tables. Any lower form of its own formula is ignored.", "p-type limit: not settled, since the atoms didn't settle around one form of Zn on O (4+), which might pin first. The structures that did settle put it at 1.61 eV or more, counted from the valence-band top into the gap. With the Fermi level at that value, the O vacancy (2+) costs nothing. This is with chemical potentials, counted from the elements at 0 K, of −2.31 eV for Zn, −5.18 eV for Mo, −1.12 eV for Te and −1.10 eV for O, in equilibrium with O₂ gas at 1000 K and 1 bar, solid ZnMoO₄ from the Materials Project and solid Zn₃TeO₆ from the Materials Project.", "In that growth, with the Fermi level at the valence-band top, the formation energies, in the order in which the donors would pin it, are −3.22 eV for the O vacancy (2+), −3.12 eV for Te on Zn (2+), −6.16 eV for Mo on Zn (4+), −2.67 eV for interstitial Zn (2+), −3.96 eV for Mo on Zn (3+, spin 1/2), −3.73 eV for Te on Zn (3+, spin 1/2), −2.47 eV for the MoO₄ vacancy (2+), −4.88 eV for Te on Zn (4+), −4.52 eV for Zn on O (4+), −2.21 eV for Mo on Te (2+), −3.91 eV for interstitial Te (4+), −5.77 eV for Te on O (6+), −2.69 eV for Zn on O (3+, spin 1/2), −4.12 eV for Te on O (5+, spin 1/2), −3.13 eV for Te on O (4+), −1.55 eV for the TeO₃ vacancy (2+), −3.74 eV for interstitial Mo (5+, spin 1/2), −4.30 eV for interstitial Mo (6+), −2.09 eV for interstitial Te (3+, spin 1/2), −1.49 eV for Te on O (3+, spin 1/2), −0.92 eV for Zn on O (2+), −2.71 eV for Mo on O (6+), −0.41 eV for the O vacancy (+, spin 1/2), −1.92 eV for Mo on O (5+, spin 1/2), −0.84 eV for Mo on O (4+), −0.08 eV for Te on O (2+), 0.09 eV for Te on Zn (+, spin 1/2), 1.32 eV for Mo on O (3+, spin 1/2), 0.63 eV for Mo on Te (+, spin 1/2), 2.43 eV for O on Zn (3+, spin 1/2), 0.93 eV for interstitial Zn (+, spin 1/2), 2.88 eV for O on Zn (2+), 3.86 eV for Mo on O (2+), 2.32 eV for Zn on O (+, spin 1/2), 2.42 eV for Te on O (+, spin 1/2), 2.63 eV for the TeO₃ vacancy (+, spin 1/2), 6.47 eV for O on Mo (2+), 4.83 eV for O on Zn (+, spin 1/2) and 6.46 eV for Mo on O (+, spin 1/2). For interstitial Te (6+), O on Zn (4+), O on Mo (4+), O on Mo (+), a lower form of Te on O (6+), Mo on O (8+) and Mo on O (7+) there is only a rough estimate from PBEsol, by which each would pin the Fermi level later. Around the O vacancy (2+), its nearest Te (at first 1.90 Å away) moves about 0.4 Å outwards, and its 2 nearest Zn (at first 1.97 to 2.10 Å away) move by 0.1 to 0.9 Å outwards.", "n-type limit: not settled, since the whole cell rearranged around one form of O on Zn (4−), which might pin first. The structures that did settle put it at 0.94 eV or more, counted from the conduction-band bottom into the gap. With the Fermi level at that value, the Zn vacancy (2−) costs nothing. This is with chemical potentials, counted from the elements at 0 K, of −1.54 eV for Zn, −3.43 eV for Mo, 0.00 eV for Te and −1.73 eV for O, in equilibrium with elemental Te, solid ZnO from the Materials Project and solid ZnMoO₄ from the Materials Project.", "In that growth, with the Fermi level at the conduction-band bottom, the formation energies, in the order in which the acceptors would pin it, are −1.88 eV for the Zn vacancy (2−), −1.70 eV for interstitial O (2−), −1.67 eV for Te on Mo (2−), −2.79 eV for O on Zn (4−), −1.65 eV for interstitial O (3−, spin 1/2), −1.49 eV for Zn on Mo (4−), −1.24 eV for the Te vacancy (4−), −0.59 eV for Zn on Te (2−), −0.96 eV for O on Te (6−), 0.04 eV for O on Te (5−, spin 1/2), 0.52 eV for O on Te (4−), 0.52 eV for Zn on Mo (3−, spin 1/2), 0.71 eV for the Te vacancy (3−, spin 1/2), 0.43 eV for Te on Mo (−, spin 1/2), 0.52 eV for interstitial O (−, spin 1/2), 1.96 eV for O on Te (3−, spin 1/2), 1.33 eV for O on Zn (2−), 3.25 eV for O on Mo (4−), 1.80 eV for Te on O (2−), 5.56 eV for Zn on O (4−), 4.29 eV for O on Mo (3−, spin 1/2), 4.57 eV for Zn on O (3−, spin 1/2), 1.87 eV for Te on O (−, spin 1/2), 1.90 eV for Zn on Te (−, spin 1/2), 7.60 eV for Mo on O (4−), 3.81 eV for O on Te (2−), 4.52 eV for Zn on O (2−, spin 1), 2.28 eV for the Zn vacancy (−, spin 1/2), 7.46 eV for Mo on O (3−, spin 1/2), 6.28 eV for O on Mo (2−), 6.49 eV for Mo on O (2−), 4.07 eV for O on Zn (−, spin 1/2), 4.76 eV for Zn on O (−, spin 1/2), 5.98 eV for O on Te (−, spin 1/2), 6.54 eV for Mo on O (−, spin 1/2) and 8.34 eV for O on Mo (−, spin 1/2). Where a defect costs more at a greater charge, by these energies it never takes that charge with the Fermi level in the gap. For the Mo vacancy (6−), O on Zn (3−), a lower form of O on Te (6−), O on Mo (6−), a lower form of Zn on O (4−) and a lower form of Mo on O (4−) there is only a rough estimate from PBEsol, by which each would pin the Fermi level later. Around the Zn vacancy (2−), its 6 nearest O (at first 2.01 to 2.18 Å away) move by up to 0.4 Å outwards.", "O on Te (2+) and O on Te (+) are left out, since each doesn't hold that charge here, and takes electrons from the valence band or from distant atoms. O on Mo (8−), Zn on Mo (5−), Te on O (4−) and Te on O (3−) are left out, since each doesn't hold that charge here, and gives electrons to the conduction band or to distant atoms. Whether a defect holds a charge was tested only in PBEsol or r²SCAN, so a state that is left out might be held with the Fermi level between r²SCAN's band edge and HSE06's. A hole or an electron in a wide orbital that is made of a band's own states is taken to move with that band's edge from r²SCAN to HSE06. The formation energies above include that change, which is 0.35 eV for the TeO₃ vacancy (+, spin 1/2) and 0.64 eV for the Zn vacancy (−, spin 1/2)."]}, "run_times": {"this_property": ["Our DFT code, r²SCAN single point (22 atoms, 36 k-points): 15 s on 4 vCPUs (AMD EPYC).", "Our DFT code, HSE06 single point with band energies (22 atoms, 20 k-points, bands at 1 k-point): 78 s on 16 vCPUs (AMD EPYC).", "Our DFT code, r²SCAN single point with band energies (22 atoms, 72 k-points, bands at 4 k-points): 12 s on 16 vCPUs (AMD EPYC).", "Our DFT code, r²SCAN DFPT Γ-point phonons, permittivity and Born charges with their ground state (22 atoms, 36 k-points, further k-points of its own for the field's response): 92 s on 16 vCPUs (AMD EPYC).", "pydefect, finite-size charge corrections, 276 runs: 2 to 4 s each on 4 vCPUs, summing to 11 min.", "Its runs, timed or not, include those on the perfect crystal, and any on an element, but not those behind its hull of competing phases."]}}